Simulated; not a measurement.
{"material": "P6₃/mmc Tm(10-11) on I4/mcm CoSn₂(100)", "family": "joints between two conductors", "design": {"substrate": "CoSn2", "film": "Tm", "fit": 1}, "method": "One abrupt interface between two stoichiometric slabs in vacuum, at 0 K, with the film strained to the substrate. Indices are on the axes of each space group's standard setting. Each crystal was relaxed beforehand in r²SCAN+rVV10 in VASP. The learned potential PET-MAD ranked its faces and endings, and with D3 chose the arrangement, and but for magnetic metals and some other magnets set the film's thinning and inner displacements and each slab's far face, which DFT holds as they are. r²SCAN+rVV10 in our DFT code (PAW, 480 eV, dipole correction) relaxed up to 6 Å on each side of the interface, and the same atoms of each slab alone, for up to three pairs of endings. The values are those of the pair with the highest work of separation less the cost of its two cuts, which is the potential's less what the bare slabs gain in DFT.", "check_against_measurements": {"summary": "The works were compared with published values for 30 pairs. The 6 pairs of solid elements, whose values rest on estimated surface energies, were 0.27 J/m² off (root mean square), but the 24 of a metal on a carbide, nitride or boride, mostly measured as liquid drops and then raised by 28% (the median by which the solid metals' calculated surface energies exceed their liquids' measured surface tensions), were 1.3 J/m² too high on average, and their differences hardly beat predicting none (1.15 against 1.26 J/m²). The work functions of 41 faces, nearly all of elements, were 0.31 eV off, and 0.11 eV too low on average. Works between other compounds, and the distance, are unchecked. About a fifth of the library was added after this comparison: most of its magnets, ordered alloys and semimetals, every crystal of over 24 atoms, and those with Pr, Nd or a noble gas.", "properties": {"work of separation": {"bar": "missed, with an error in a change of 1.18 J/m², against a bar of 0.45 and 1.44 for predicting no change", "least_change_taken_as_resolved": "1.45 J/m²"}, "contact potential": {"bar": "missed, with an error in a change of 0.41 eV, against a bar of 0.30 and 0.82 for predicting no change", "least_change_taken_as_resolved": "0.45 eV"}}}, "known_limit": "Where our DFT code holds a lanthanide's 4f shell in the core, it uses pslibrary's PAW files with an added f projector. That projector was set by agreement with VASP, so a repeat in VASP isn't wholly independent.", "warnings": ["The 4f electrons of Tm are held in the core, as for a trivalent atom, by pslibrary's PAW files with an added f projector that was set by agreement with VASP.", "Nothing tests how far the two crystals would react in time, or whether this interface could be grown. Other faces, endings or oxygen contents can give very different values."], "caution": "Some of these results are doubtful; see the notes after them.", "substrate": {"formula": "CoSn2", "space_group": "I4/mcm", "lattice_lengths_A": [6.29, 6.29, 5.416], "face": "(100)", "cells_in_the_ending": 1, "outer_planes_before_relaxing": "Sn₂, Co₂ at 1.0 Å, Sn₂ at 2.1 Å", "on_the_relaxed_bare_face": "each element's outermost atom lies at a depth of 0.0 Å for Sn and 1.4 Å for Co", "bare_work_function_eV": 4.43}, "film": {"formula": "Tm", "space_group": "P6_3/mmc", "lattice_lengths_A": [3.548, 3.548, 5.491], "face": "(10-11)", "cells_in_the_ending": 1, "outer_planes_before_relaxing": "Tm, Tm at 0.4 Å, Tm at 2.7 Å", "note": "The lattice lengths are the unstrained crystal's, and the bare levels the strained film's.", "bare_work_function_eV": 3.32}, "fit": "3 cells of Tm(10-11) on 2 of CoSn₂(100), with [01-1-1] along [01-1], in 68.1 Å² and 78 atoms; the film is strained by +1.8% and +0.0% in the plane and −0.6% along its normal", "values": {"work_of_separation_J_per_m2": 2.82, "shortest_distance_across_A": 2.7, "contact_potential_eV": -1.11}, "standard_errors": {}, "definitions": {"work_of_separation_J_per_m2": "The energy to part the interface into two relaxed slabs, with the film still strained.", "shortest_distance_across_A": "The shortest distance between an atom of the substrate and one of the film.", "contact_potential_eV": "The film's work function less the substrate's, on the bare faces that join."}, "search": ["the learned potential PET-MAD, with D3's dispersion, relaxed 32 placings, and has a work of separation of 2.79 J/m² for this one", "CoSn₂ ends, before relaxing and in one cell of its face, in Sn₂, Co₂ at 1.0 Å, Sn₂ at 2.1 Å", "Tm ends, before relaxing and in one cell of its face, in Tm, Tm at 0.4 Å, Tm at 2.7 Å", "the potential has no spin, and was given Y in place of Tm"], "other_endings": [], "bonding": "shortest distance across 2.70 Å (Tm–Co, the film's atom first); contacts within 1.17 times their covalent radii and 0.7 Å of both atoms' shortest: Tm–Co 11.7 per nm² at 2.70–3.21 Å, Tm–Sn 32.3 per nm² at 2.99–3.62 Å", "structure": {"cell_A": [[5.416, 6.29, 0.0], [-5.416, 6.29, 0.0], [0.0, 0.0, 38.4]], "symbols": "Sn Sn Co Co Sn Sn Sn Sn Co Co Sn Sn Sn Sn Co Co Sn Sn Sn Sn Co Co Sn Sn Sn Sn Co Co Sn Sn Sn Sn Co Co Sn Sn Sn Sn Co Co Sn Sn Sn Sn Co Co Sn Sn Tm Tm Tm Tm Tm Tm Tm Tm Tm Tm Tm Tm Tm Tm Tm Tm Tm Tm Tm Tm Tm Tm Tm Tm Tm Tm Tm Tm Tm Tm", "substrate_atoms": 48, "positions_from_the_learned_potential_A": [[2.71, 4.79, 6.76], [-0.0, 1.49, 6.75], [1.35, 3.14, 8.12], [-1.36, 9.43, 8.12], [-2.71, 7.29, 8.63], [-0.0, 5.28, 8.64], [-0.0, 2.02, 9.99], [2.71, 4.26, 9.99], [-1.35, 6.29, 10.98], [-4.06, 6.29, 10.98], [-0.0, 10.48, 12.01], [-2.71, 8.39, 12.01], [2.71, 5.24, 13.06], [0.0, 1.05, 13.06], [1.36, 3.14, 14.14], [-1.36, 9.43, 14.14], [-2.71, 7.36, 15.1], [0.02, 5.23, 15.1], [-0.02, 2.1, 16.26], [2.71, 4.17, 16.31], [-1.34, 6.28, 17.04], [-4.08, 6.27, 17.04], [-0.09, 10.65, 18.23], [-2.71, 8.12, 18.3], [-2.71, 4.79, 6.76], [-0.0, 7.78, 6.75], [1.35, 9.43, 8.12], [-1.36, 3.14, 8.12], [2.71, 7.29, 8.63], [-0.0, 11.57, 8.64], [-0.0, 8.31, 9.99], [-2.71, 4.26, 9.99], [4.06, 6.29, 10.98], [1.35, 6.29, 10.98], [-0.0, 4.19, 12.01], [2.71, 8.39, 12.01], [-2.71, 5.24, 13.06], [-0.0, 7.34, 13.06], [1.35, 9.43, 14.13], [-1.35, 3.14, 14.14], [2.71, 7.36, 15.11], [-0.02, 11.52, 15.1], [0.02, 8.4, 16.26], [-2.71, 4.15, 16.21], [4.02, 6.31, 17.12], [1.4, 6.31, 17.11], [0.1, 4.36, 18.23], [2.71, 8.19, 18.52], [2.7, 8.99, 31.65], [2.7, 5.61, 31.19], [-0.91, 1.24, 29.01], [-0.91, 10.43, 28.52], [2.69, 6.03, 26.17], [-0.92, 2.63, 25.7], [-1.08, 10.96, 23.57], [2.7, 7.56, 22.33], [-0.68, 3.86, 21.15], [-0.01, 0.93, 19.42], [0.89, 2.7, 31.65], [-4.52, 5.61, 31.19], [-2.72, 7.53, 29.01], [-2.72, 4.14, 28.52], [-4.53, 6.03, 26.17], [-2.72, 8.92, 25.7], [-2.71, 4.63, 23.59], [0.9, 1.21, 22.84], [2.71, 4.53, 19.93], [-2.71, 5.13, 19.17], [-0.92, 8.99, 31.65], [-0.91, 5.61, 31.19], [0.89, 7.53, 29.01], [0.89, 4.14, 28.52], [-0.92, 6.03, 26.17], [0.89, 8.92, 25.7], [1.04, 4.68, 23.57], [-0.93, 7.51, 22.83], [0.66, 10.15, 21.17], [0.01, 7.22, 19.42]], "relaxed_positions_A": [[2.71, 4.79, 6.76], [-0.0, 1.49, 6.75], [1.35, 3.14, 8.12], [-1.36, 9.43, 8.12], [-2.71, 7.29, 8.63], [-0.0, 5.28, 8.64], [-0.0, 2.02, 9.99], [2.71, 4.26, 9.99], [-1.35, 6.29, 10.98], [-4.06, 6.29, 10.98], [0.0, 10.48, 12.01], [-2.71, 8.39, 12.01], [2.71, 5.24, 13.06], [0.0, 1.05, 13.06], [1.36, 3.14, 14.16], [-1.36, 9.43, 14.16], [-2.71, 7.37, 15.13], [0.02, 5.21, 15.12], [-0.02, 2.08, 16.27], [2.71, 4.16, 16.32], [-1.35, 6.27, 17.08], [-4.07, 6.27, 17.08], [-0.05, 10.58, 18.2], [-2.71, 8.15, 18.46], [-2.71, 4.79, 6.76], [-0.0, 7.78, 6.75], [1.35, 9.43, 8.12], [-1.36, 3.14, 8.12], [2.71, 7.29, 8.63], [-0.0, 11.57, 8.64], [-0.0, 8.31, 9.99], [-2.71, 4.26, 9.99], [4.06, 6.29, 10.98], [1.35, 6.29, 10.98], [0.0, 4.19, 12.01], [2.71, 8.39, 12.01], [-2.71, 5.24, 13.06], [0.0, 7.34, 13.06], [1.35, 9.42, 14.15], [-1.35, 3.13, 14.15], [2.71, 7.36, 15.16], [-0.03, 11.5, 15.12], [0.02, 8.37, 16.27], [-2.71, 4.14, 16.23], [4.01, 6.28, 17.18], [1.41, 6.28, 17.18], [0.05, 4.29, 18.2], [2.71, 8.22, 18.64], [2.7, 9.22, 31.16], [2.7, 5.84, 30.7], [-0.91, 1.47, 28.51], [-0.91, 10.66, 28.03], [2.7, 6.27, 25.67], [-0.91, 2.86, 25.21], [-1.05, 11.12, 23.2], [2.7, 7.64, 22.33], [-0.76, 3.66, 21.01], [-0.03, 0.81, 19.36], [0.89, 2.93, 31.16], [-4.52, 5.84, 30.7], [-2.71, 7.76, 28.51], [-2.71, 4.37, 28.03], [-4.52, 6.27, 25.67], [-2.72, 9.15, 25.21], [-2.71, 4.78, 23.21], [0.91, 1.28, 22.62], [2.71, 4.76, 19.69], [-2.71, 5.17, 19.17], [-0.91, 9.22, 31.16], [-0.91, 5.84, 30.7], [0.9, 7.76, 28.51], [0.9, 4.37, 28.03], [-0.91, 6.27, 25.67], [0.89, 9.15, 25.21], [1.03, 4.83, 23.2], [-0.93, 7.58, 22.62], [0.75, 9.95, 21.01], [0.03, 7.09, 19.36]], "largest_force_eV_per_A": 0.057}, "notes_on_the_results": {"warnings": ["The joined cell has rearranged, moving an atom of Tm in Tm by 1.6 Å, and another search could end elsewhere."]}, "run_times": ["structure search with the learned potential PET-MAD and D3 (78 atoms): 121 s on 16 vCPUs (Intel Xeon).", "r²SCAN+rVV10 relaxation of a slab in our DFT code, 3 runs (30 to 78 atoms): 55 to 254 s each on 16 vCPUs (Intel Xeon).", "r²SCAN+rVV10 single point of a slab in our DFT code, 3 runs (30 to 78 atoms): 74 to 495 s each on 16 vCPUs (Intel Xeon)."]}